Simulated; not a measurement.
{"series": "A free film of a compound in the phase tetragonal (P4₂/nmc) with (101) faces, 5 layers of cations thick, at its crystal's own lattice, with 3 × (H2O taken up) on each face of the cell", "what_changes": "the compound", "about": "These values are gathered from the members' own records, and the series may have further members that aren't given here. A pair of members is compared in the methods that have both. The methods disagree on it if two put it in opposite orders, each by more than any stated margin, and it's otherwise too close to tell if one is within that margin. Signs are counted likewise. A percentage is null where the mean size is within the margin. Agreement between methods doesn't show that they're right.", "quantities": [{"quantity": "the mean surface energy of its two faces, against free H2O at 0 K, in J/m²", "methods_and_checks": ["Single points, in VASP unless another code is named, on r²SCAN+rVV10 structures that the learned potential PET-MAD searched, at 0 K with static nuclei. One-shot HSE06 is HSE06's energy and levels on r²SCAN+rVV10's orbitals, without self-consistency. r²SCAN+rVV10's adsorption energies of water, with no vibrations, against 10 heats measured on oxides' powders: 39% off on average (our mark is 25%), and 10 are too large in size; the changes between them are 59% off (mark 50%), and 26 of 33 go the right way. This missed our marks. r²SCAN+rVV10's adsorption energies of water and ammonia, with no vibrations, against 6 from thermal desorption off single faces of TiO2 and MgO: 24% off on average (our mark is 25%), and 5 are too large in size; the changes between them are 40% off (mark 50%), and 6 of 6 go the right way. This met our marks. r²SCAN+rVV10's surface energies with water, against 7 measured on powders: 62% off on average (our mark is 25%), and 0 are too large in size; the changes between them are 92% off (mark 50%), and 13 of 17 go the right way. This missed our marks. A search with twice the effort, from another seed, found a lower form, by over 0.02 J/m², in 3 of 34 films with an ending or moved ions that keep their phase. The largest gain was 0.09 J/m², or 8% of their mean surface energy. The records give the forms so found, but a film with no such start may have missed as much."], "members": [{"member": "HfO2", "note": "A film that we count as having left this phase is 0.09 J/m² lower in r²SCAN+rVV10. The bare film that its change counts from is only metastable, 0.09 J/m² over one that has left the phase, in r²SCAN+rVV10.", "r²SCAN+rVV10": 0.032, "r²SCAN": -0.084, "PBEsol": -0.085, "LDA": -0.22, "one-shot HSE06": -0.026}, {"member": "ZrO2", "r²SCAN+rVV10": 0.05, "r²SCAN": -0.047, "PBEsol": -0.046, "LDA": -0.184, "one-shot HSE06": 0.027}, {"member": "Hf0.5Zr0.5O2", "note": "A film that we count as having left this phase is 0.09 J/m² lower in r²SCAN+rVV10. The bare film that its change counts from is only metastable, 0.03 J/m² over one that has left the phase, in r²SCAN+rVV10.", "r²SCAN+rVV10": 0.037, "r²SCAN": -0.07, "PBEsol": -0.067, "LDA": -0.202, "one-shot HSE06": -0.005}], "agreement": {"margin": 0.02, "all methods": {"on_each_member's_sign": {"agree": 0, "disagree": 3}, "on_each_pair's_order": {"agree": 0, "disagree": 0, "too_close_to_tell": 3}}, "r²SCAN against r²SCAN+rVV10": {"on_each_member's_sign": {"agree": 0, "disagree": 3}, "on_each_pair's_order": {"agree": 0, "disagree": 0, "too_close_to_tell": 3}, "mean_difference": -0.107, "mean_absolute_difference_as_percent_of_the_mean_size": 268.9, "mean_absolute_difference_in_changes_between_members_as_percent_of_their_mean_size": null}, "PBEsol against r²SCAN+rVV10": {"on_each_member's_sign": {"agree": 0, "disagree": 3}, "on_each_pair's_order": {"agree": 0, "disagree": 0, "too_close_to_tell": 3}, "mean_difference": -0.106, "mean_absolute_difference_as_percent_of_the_mean_size": 266.4, "mean_absolute_difference_in_changes_between_members_as_percent_of_their_mean_size": null}, "LDA against r²SCAN+rVV10": {"on_each_member's_sign": {"agree": 0, "disagree": 3}, "on_each_pair's_order": {"agree": 0, "disagree": 0, "too_close_to_tell": 3}, "mean_difference": -0.242, "mean_absolute_difference_as_percent_of_the_mean_size": 609.2, "mean_absolute_difference_in_changes_between_members_as_percent_of_their_mean_size": null}, "one-shot HSE06 against r²SCAN+rVV10": {"on_each_member's_sign": {"agree": 1, "disagree": 1, "too_close_to_tell": 1}, "on_each_pair's_order": {"agree": 0, "disagree": 0, "too_close_to_tell": 3}, "mean_difference": -0.041, "mean_absolute_difference_as_percent_of_the_mean_size": 103.4, "mean_absolute_difference_in_changes_between_members_as_percent_of_their_mean_size": null}}}, {"quantity": "the film's energy over the compound's usual crystal, against free H2O at 0 K, in meV per cation", "methods_and_checks": ["Single points, in VASP unless another code is named, on r²SCAN+rVV10 structures that the learned potential PET-MAD searched, at 0 K with static nuclei. One-shot HSE06 is HSE06's energy and levels on r²SCAN+rVV10's orbitals, without self-consistency. r²SCAN+rVV10's adsorption energies of water, with no vibrations, against 10 heats measured on oxides' powders: 39% off on average (our mark is 25%), and 10 are too large in size; the changes between them are 59% off (mark 50%), and 26 of 33 go the right way. This missed our marks. r²SCAN+rVV10's adsorption energies of water and ammonia, with no vibrations, against 6 from thermal desorption off single faces of TiO2 and MgO: 24% off on average (our mark is 25%), and 5 are too large in size; the changes between them are 40% off (mark 50%), and 6 of 6 go the right way. This met our marks. r²SCAN+rVV10's surface energies with water, against 7 measured on powders: 62% off on average (our mark is 25%), and 0 are too large in size; the changes between them are 92% off (mark 50%), and 13 of 17 go the right way. This missed our marks. A search with twice the effort, from another seed, found a lower form, by over 0.02 J/m², in 3 of 34 films with an ending or moved ions that keep their phase. The largest gain was 0.09 J/m², or 8% of their mean surface energy. The records give the forms so found, but a film with no such start may have missed as much."], "members": [{"member": "HfO2", "note": "A film that we count as having left this phase is 0.09 J/m² lower in r²SCAN+rVV10. The bare film that its change counts from is only metastable, 0.09 J/m² over one that has left the phase, in r²SCAN+rVV10.", "r²SCAN+rVV10": 136.6, "r²SCAN": 124.0, "PBEsol": 111.0, "LDA": 53.3, "one-shot HSE06": 148.3}, {"member": "ZrO2", "r²SCAN+rVV10": 75.1, "r²SCAN": 66.5, "PBEsol": 65.7, "LDA": 2.4, "one-shot HSE06": 104.2}, {"member": "Hf0.5Zr0.5O2", "note": "A film that we count as having left this phase is 0.09 J/m² lower in r²SCAN+rVV10. The bare film that its change counts from is only metastable, 0.03 J/m² over one that has left the phase, in r²SCAN+rVV10.", "r²SCAN+rVV10": 105.3, "r²SCAN": 94.5, "PBEsol": 87.8, "LDA": 27.7, "one-shot HSE06": 124.6}], "agreement": {"margin": 3.0, "all methods": {"on_each_member's_sign": {"agree": 2, "disagree": 0, "too_close_to_tell": 1}, "on_each_pair's_order": {"agree": 3, "disagree": 0}}, "r²SCAN against r²SCAN+rVV10": {"on_each_member's_sign": {"agree": 3, "disagree": 0}, "on_each_pair's_order": {"agree": 3, "disagree": 0}, "mean_difference": -10.7, "mean_absolute_difference_as_percent_of_the_mean_size": 10.1, "mean_absolute_difference_in_changes_between_members_as_percent_of_their_mean_size": 6.5}, "PBEsol against r²SCAN+rVV10": {"on_each_member's_sign": {"agree": 3, "disagree": 0}, "on_each_pair's_order": {"agree": 3, "disagree": 0}, "mean_difference": -17.5, "mean_absolute_difference_as_percent_of_the_mean_size": 16.6, "mean_absolute_difference_in_changes_between_members_as_percent_of_their_mean_size": 26.3}, "LDA against r²SCAN+rVV10": {"on_each_member's_sign": {"agree": 2, "disagree": 0, "too_close_to_tell": 1}, "on_each_pair's_order": {"agree": 3, "disagree": 0}, "mean_difference": -77.9, "mean_absolute_difference_as_percent_of_the_mean_size": 73.7, "mean_absolute_difference_in_changes_between_members_as_percent_of_their_mean_size": 17.2}, "one-shot HSE06 against r²SCAN+rVV10": {"on_each_member's_sign": {"agree": 3, "disagree": 0}, "on_each_pair's_order": {"agree": 3, "disagree": 0}, "mean_difference": 20.0, "mean_absolute_difference_as_percent_of_the_mean_size": 19.0, "mean_absolute_difference_in_changes_between_members_as_percent_of_their_mean_size": 28.3}}}, {"quantity": "the film's gap, in eV", "methods_and_checks": ["Single points, in VASP unless another code is named, on r²SCAN+rVV10 structures that the learned potential PET-MAD searched, at 0 K with static nuclei. One-shot HSE06 is HSE06's energy and levels on r²SCAN+rVV10's orbitals, without self-consistency. The crystals' ionisation energies in HSE06, one-shot or self-consistent, against 9 from photoemission on oxides and GaN: 7% off on average (our mark is 10%), and 3 are too large in size; the changes between them are 71% off (mark 50%), and 24 of 27 go the right way. This missed our marks. A search with twice the effort, from another seed, found a lower form, by over 0.02 J/m², in 3 of 34 films with an ending or moved ions that keep their phase. The largest gain was 0.09 J/m², or 8% of their mean surface energy. The records give the forms so found, but a film with no such start may have missed as much. With hydrogen on the faces, the levels depend on which of several nearly tied arrangements is lowest. In 33 of our first 94 watered films with several forms, those within 0.1 eV of each other differed by over 0.5 eV in the vacuum's step, and by up to 1.9 eV, or 30% of an ionisation energy. One-shot gaps are wider than self-consistent ones by 10% in TiO2, 32% in CeO2, and within 5% of them in our other compounds that had both."], "members": [{"member": "HfO2", "note": "A film that we count as having left this phase is 0.09 J/m² lower in r²SCAN+rVV10. The bare film that its change counts from is only metastable, 0.09 J/m² over one that has left the phase, in r²SCAN+rVV10.", "r²SCAN+rVV10": 5.41, "one-shot HSE06": 6.33}, {"member": "ZrO2", "r²SCAN+rVV10": 4.75, "one-shot HSE06": 5.98}, {"member": "Hf0.5Zr0.5O2", "note": "A film that we count as having left this phase is 0.09 J/m² lower in r²SCAN+rVV10. The bare film that its change counts from is only metastable, 0.03 J/m² over one that has left the phase, in r²SCAN+rVV10.", "r²SCAN+rVV10": 4.99, "one-shot HSE06": 6.24}], "agreement": {"margin": 0.05, "one-shot HSE06 against r²SCAN+rVV10": {"on_each_member's_sign": {"agree": 3, "disagree": 0}, "on_each_pair's_order": {"agree": 3, "disagree": 0}, "mean_difference": 1.13, "mean_absolute_difference_as_percent_of_the_mean_size": 22.4, "mean_absolute_difference_in_changes_between_members_as_percent_of_their_mean_size": 50.0}}}, {"quantity": "the crystal's ionisation energy through the film's faces, as their mean, in eV", "methods_and_checks": ["Single points, in VASP unless another code is named, on r²SCAN+rVV10 structures that the learned potential PET-MAD searched, at 0 K with static nuclei. One-shot HSE06 is HSE06's energy and levels on r²SCAN+rVV10's orbitals, without self-consistency. The crystals' ionisation energies in HSE06, one-shot or self-consistent, against 9 from photoemission on oxides and GaN: 7% off on average (our mark is 10%), and 3 are too large in size; the changes between them are 71% off (mark 50%), and 24 of 27 go the right way. This missed our marks. A search with twice the effort, from another seed, found a lower form, by over 0.02 J/m², in 3 of 34 films with an ending or moved ions that keep their phase. The largest gain was 0.09 J/m², or 8% of their mean surface energy. The records give the forms so found, but a film with no such start may have missed as much. With hydrogen on the faces, the levels depend on which of several nearly tied arrangements is lowest. In 33 of our first 94 watered films with several forms, those within 0.1 eV of each other differed by over 0.5 eV in the vacuum's step, and by up to 1.9 eV, or 30% of an ionisation energy. One-shot gaps are wider than self-consistent ones by 10% in TiO2, 32% in CeO2, and within 5% of them in our other compounds that had both."], "members": [{"member": "HfO2", "note": "A film that we count as having left this phase is 0.09 J/m² lower in r²SCAN+rVV10. The bare film that its change counts from is only metastable, 0.09 J/m² over one that has left the phase, in r²SCAN+rVV10.", "r²SCAN+rVV10": 6.42, "one-shot HSE06": 7.13}, {"member": "ZrO2", "r²SCAN+rVV10": 6.49, "one-shot HSE06": 7.21}, {"member": "Hf0.5Zr0.5O2", "note": "A film that we count as having left this phase is 0.09 J/m² lower in r²SCAN+rVV10. The bare film that its change counts from is only metastable, 0.03 J/m² over one that has left the phase, in r²SCAN+rVV10.", "r²SCAN+rVV10": 6.48, "one-shot HSE06": 7.18}], "agreement": {"margin": 0.05, "one-shot HSE06 against r²SCAN+rVV10": {"on_each_member's_sign": {"agree": 3, "disagree": 0}, "on_each_pair's_order": {"agree": 1, "disagree": 0, "too_close_to_tell": 2}, "mean_difference": 0.71, "mean_absolute_difference_as_percent_of_the_mean_size": 11.0, "mean_absolute_difference_in_changes_between_members_as_percent_of_their_mean_size": null}}}, {"quantity": "the energy of the change from the bare film, against free H2O at 0 K, in eV for each (H2O taken up)", "methods_and_checks": ["Single points, in VASP unless another code is named, on r²SCAN+rVV10 structures that the learned potential PET-MAD searched, at 0 K with static nuclei. One-shot HSE06 is HSE06's energy and levels on r²SCAN+rVV10's orbitals, without self-consistency. r²SCAN+rVV10's adsorption energies of water, with no vibrations, against 10 heats measured on oxides' powders: 39% off on average (our mark is 25%), and 10 are too large in size; the changes between them are 59% off (mark 50%), and 26 of 33 go the right way. This missed our marks. r²SCAN+rVV10's adsorption energies of water and ammonia, with no vibrations, against 6 from thermal desorption off single faces of TiO2 and MgO: 24% off on average (our mark is 25%), and 5 are too large in size; the changes between them are 40% off (mark 50%), and 6 of 6 go the right way. This met our marks. r²SCAN+rVV10's surface energies with water, against 7 measured on powders: 62% off on average (our mark is 25%), and 0 are too large in size; the changes between them are 92% off (mark 50%), and 13 of 17 go the right way. This missed our marks. A search with twice the effort, from another seed, found a lower form, by over 0.02 J/m², in 3 of 34 films with an ending or moved ions that keep their phase. The largest gain was 0.09 J/m², or 8% of their mean surface energy. The records give the forms so found, but a film with no such start may have missed as much."], "members": [{"member": "HfO2", "note": "A film that we count as having left this phase is 0.09 J/m² lower in r²SCAN+rVV10. The bare film that its change counts from is only metastable, 0.09 J/m² over one that has left the phase, in r²SCAN+rVV10.", "r²SCAN+rVV10": -1.419, "r²SCAN": -1.302, "PBEsol": -1.234, "LDA": -1.578, "one-shot HSE06": -1.142}, {"member": "ZrO2", "r²SCAN+rVV10": -1.335, "r²SCAN": -1.216, "PBEsol": -1.17, "LDA": -1.509, "one-shot HSE06": -1.072}, {"member": "Hf0.5Zr0.5O2", "note": "A film that we count as having left this phase is 0.09 J/m² lower in r²SCAN+rVV10. The bare film that its change counts from is only metastable, 0.03 J/m² over one that has left the phase, in r²SCAN+rVV10.", "r²SCAN+rVV10": -1.379, "r²SCAN": -1.262, "PBEsol": -1.204, "LDA": -1.544, "one-shot HSE06": -1.111}], "agreement": {"margin": 0.03, "all methods": {"on_each_member's_sign": {"agree": 3, "disagree": 0}, "on_each_pair's_order": {"agree": 2, "disagree": 0, "too_close_to_tell": 1}}, "r²SCAN against r²SCAN+rVV10": {"on_each_member's_sign": {"agree": 3, "disagree": 0}, "on_each_pair's_order": {"agree": 3, "disagree": 0}, "mean_difference": 0.118, "mean_absolute_difference_as_percent_of_the_mean_size": 8.5, "mean_absolute_difference_in_changes_between_members_as_percent_of_their_mean_size": 2.4}, "PBEsol against r²SCAN+rVV10": {"on_each_member's_sign": {"agree": 3, "disagree": 0}, "on_each_pair's_order": {"agree": 2, "disagree": 0, "too_close_to_tell": 1}, "mean_difference": 0.175, "mean_absolute_difference_as_percent_of_the_mean_size": 12.7, "mean_absolute_difference_in_changes_between_members_as_percent_of_their_mean_size": 23.8}, "LDA against r²SCAN+rVV10": {"on_each_member's_sign": {"agree": 3, "disagree": 0}, "on_each_pair's_order": {"agree": 3, "disagree": 0}, "mean_difference": -0.166, "mean_absolute_difference_as_percent_of_the_mean_size": 12.0, "mean_absolute_difference_in_changes_between_members_as_percent_of_their_mean_size": 17.9}, "one-shot HSE06 against r²SCAN+rVV10": {"on_each_member's_sign": {"agree": 3, "disagree": 0}, "on_each_pair's_order": {"agree": 3, "disagree": 0}, "mean_difference": 0.269, "mean_absolute_difference_as_percent_of_the_mean_size": 19.5, "mean_absolute_difference_in_changes_between_members_as_percent_of_their_mean_size": 16.7}}}, {"quantity": "the mean surface stress, in N/m", "methods_and_checks": ["Single points, in VASP unless another code is named, on r²SCAN+rVV10 structures that the learned potential PET-MAD searched, at 0 K with static nuclei. One-shot HSE06 is HSE06's energy and levels on r²SCAN+rVV10's orbitals, without self-consistency. It hasn't been checked against measurements. A search with twice the effort, from another seed, found a lower form, by over 0.02 J/m², in 3 of 34 films with an ending or moved ions that keep their phase. The largest gain was 0.09 J/m², or 8% of their mean surface energy. The records give the forms so found, but a film with no such start may have missed as much."], "members": [{"member": "HfO2", "note": "A film that we count as having left this phase is 0.09 J/m² lower in r²SCAN+rVV10. The bare film that its change counts from is only metastable, 0.09 J/m² over one that has left the phase, in r²SCAN+rVV10.", "r²SCAN+rVV10": 1.35}, {"member": "ZrO2", "r²SCAN+rVV10": 1.2}, {"member": "Hf0.5Zr0.5O2", "note": "A film that we count as having left this phase is 0.09 J/m² lower in r²SCAN+rVV10. The bare film that its change counts from is only metastable, 0.03 J/m² over one that has left the phase, in r²SCAN+rVV10.", "r²SCAN+rVV10": 1.22}]}]}